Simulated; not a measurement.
{"step": "H2O2* → 2 OH*", "covered_by": "CO*, 14 in the cell, or 12.5 a nm²", "face": "Mo(110)", "about": "Part of a network of reactions for the thermal atomic layer deposition of Mo on itself. The slab was cut from the crystal at rev-vdW-DF2's lattice (a = 3.149 Å), and is 6.7 Å thick, with its lowest 50% of atoms held. In rev-vdW-DF2's tests of this slab with Cl, CO and an adatom, a finer k-mesh than the energies' moved an energy of adsorption by up to 0.03 eV (1.5%), a wider cell (where the site was the same) by 0.02 eV (0.8%), and more held layers by 0.02 eV (0.9%), where the percentages are of those energies' mean size. ", "method": "Plane-wave PAW DFT in our DFT code. rev-vdW-DF2 made the structures and vibrations, from starts that learned potentials proposed, and r²SCAN+rVV10, optB88-vdW and RPBE are single points on those structures. optB88-vdW is close kin to rev-vdW-DF2, so their agreement shows little. RPBE has no dispersion, so it binds large fragments too weakly, to the slab and to each other. A star marks what is adsorbed. Energies are electronic, with no zero-point energy unless they say so. PET-MAD ran with D3 dispersion. The slab is Mo64, with its lowest 32 atoms held, in a cell of 1.12 nm² by 22.5 Å, with a dipole correction. Its k-mesh is 2×2 shifted for structures and 3×3 for energies, which are extrapolated from a Gaussian smearing of 0.2 eV. Each energy had a search for lower electronic states. rev-vdW-DF2's also tested for a magnet, and the other methods have spin only where it found one. In a bond or a structure the slab's atoms are marked (s) and the layer's (l), and z is from the slab's highest atom under the layer alone. Atoms count as bonded within 1.22 times the sum of their covalent radii plus 0.1 Å, and hollows of different stacking aren't told apart. Wavenumbers are with the slab held still, so by the reduced mass the stretch of a bond to one of its atoms is too low, by up to about half where that atom is much the lighter. The layer is held still too, so the stretch of a heavy atom's bond to one of its light atoms can be several times too low. The layer's copies are spectators, and whatever the equation names is added to them. Every structure has that same count, which stay whole on the slab but are arranged anew, and its energy is taken against the layer alone, as its own search arranged it, which needn't be the lowest way. What is added can squeeze the spectators into the rest of a small cell, which can cost more than on a wide face at this coverage. Only a metal atom that is added, bare or in a complex, may bond to spectators, and not if one of its ligands is their like. Any other bond to one counts as another species, and so as another step. Whether such a layer would form, or last at a process's temperature, isn't tested here. Each reactant and product is at its lowest found, in a cell of its own with the whole layer.", "the_layer_alone_in_rev-vdW-DF2": {"copies_by_their_bonds": {"C to 1 Mo": 6, "C to 2 Mo": 4, "C to 3 Mo": 4}}, "search": "The learned potential PET-MAD began 18 scans and 40 guesses with the bonds half made, tried tops in 112 further arrangements of the spectators, and refined the lowest. DFT tried 3 of its lowest paths, and a lower one may exist. Moves between sites, of the spectators too, are taken to be faster than the step.", "known_errors": ["Against 15 barriers of small molecules on Ru, Rh, Ir and NiAl, derived from measurements (three are those of functionals that match molecular beams, one of them RPBE), the mean absolute error was 0.41 eV (46% of the mean size) in rev-vdW-DF2, 0.50 (55%) in r²SCAN+rVV10, 0.35 (39%) in optB88-vdW and 0.16 (18%) in RPBE. On average rev-vdW-DF2 put the 7 from the gas 0.56 eV (77%) too low, the 5 splittings on the surface 0.29 eV (31%) too low and the 3 recombinations 0.28 eV (22%) too high. In rev-vdW-DF2, 29 differences between them of over 0.2 eV (0.87 on average) were 58% off, and 86% had the right sign. So rev-vdW-DF2 missed our pass mark (0.2 eV and 25%, with differences under 50% off and 85% right in sign). RPBE met it. Trends between faces are barely tested. No measured case had a halogen, a precursor or a large ligand, or was on Mo or a silicide.", "That check is of clean faces. Among spectators only two values were checked, water's binding among O on Ru and CO's barrier to burning among O on Rh (with 0.44 of a layer, against the measured 0.5), and the mean absolute error was 0.18 eV (20% of the mean size) in rev-vdW-DF2, 0.33 (37%) in r²SCAN+rVV10, 0.18 (21%) in optB88-vdW and 0.27 (30%) in RPBE. These are too few for a pass.", "A lower arrangement may exist. A fragment that is no step's reactant has seldom had such a start.", "Of 161 random states and tops on covered faces, a search twice as long from another seed found one lower by over 0.1 eV for 29 (18%), by 1.12 eV at most, and only a higher one for 25. It found one for 1 of the 2 that had none.", "In 14 random cases with no spin in the narrower cells, VASP's r²SCAN+rVV10 gave the saddles' heights over their two ends within 0.008 eV of this program's on average (1.0% of their mean size), and 0.04 eV at worst."], "outcome": "In DFT a rough band between a minimum of the reactants and one of the products showed no saddle above both, so the top is the highest minimum on it.", "top_above_the_reactants_eV": {"covered": {"rev-vdW-DF2": 0.0, "r²SCAN+rVV10": 0.0, "optB88-vdW": 0.0, "RPBE": 0.0, "range": "0.00 eV, of values near zero (0.00 eV without RPBE)"}}, "top_above_the_free_molecule_eV": {"covered": {"rev-vdW-DF2": -0.58, "r²SCAN+rVV10": -1.06, "optB88-vdW": -0.44, "RPBE": 1.01, "range": "2.07 eV, 268% of their mean size (0.62 eV without RPBE)", "signs": "differ, but only by RPBE's"}}, "top_above_the_products_eV": {"covered": {"rev-vdW-DF2": 4.84, "r²SCAN+rVV10": 5.4, "optB88-vdW": 4.66, "RPBE": 4.22, "range": "1.18 eV, 25% of their mean size (0.74 eV without RPBE)"}}, "reaction_energy_eV": {"covered": {"rev-vdW-DF2": -4.84, "r²SCAN+rVV10": -5.4, "optB88-vdW": -4.67, "RPBE": -4.22, "range": "1.18 eV, 25% of their mean size (0.73 eV without RPBE)", "signs": "agree"}}, "rates": {"about": "By transition-state theory, at kT/h over the highest in free energy of the top and the two sides, with no tunnelling, diffusion or count of equivalent paths. Where two fragments meet, a constant is per site, and is to be multiplied by both coverages. The adsorbate's atoms vibrate harmonically on a rigid slab, with imaginary modes and those under 50 cm⁻¹ raised to that, which understates the entropy of what is loosely bound. They leave out the layer's own vibrations and the entropy of its arrangements.", "°C": [200, 300, 400], "forward": {"rev-vdW-DF2_zero_point_change_to_the_top_eV": 0.0, "rev-vdW-DF2_prefactor_over_the_top_at_300_°C_per_s": "1.2e+13", "log10_rate_constant_per_s": {"rev-vdW-DF2": [12.9, 13.0, 13.1], "r²SCAN+rVV10": [13.0, 13.0, 13.1], "optB88-vdW": [13.0, 13.1, 13.1], "RPBE": [13.0, 13.1, 13.1], "range": [0.1, 0.1, 0.0], "range_without_RPBE": [0.1, 0.1, 0.0]}}, "backward": {"rev-vdW-DF2_zero_point_change_to_the_top_eV": 0.01, "rev-vdW-DF2_prefactor_over_the_top_at_300_°C_per_s": "3.9e+13", "log10_rate_constant_per_s": {"rev-vdW-DF2": [-38.1, -29.0, -22.6], "r²SCAN+rVV10": [-44.1, -34.0, -26.9], "optB88-vdW": [-36.3, -27.5, -21.3], "RPBE": [-31.6, -23.6, -18.0], "range": [12.5, 10.4, 8.9], "range_without_RPBE": [7.8, 6.5, 5.6]}}, "from_the_gas": {"about": "Of an ideal gas that is trapped at every collision, and then either leaves or takes this step, on 15 sites a nm². It assumes a free way to where the path begins, which may be a ready hole in the layer, so the real chance may be orders of magnitude lower.", "collisions_per_site_and_s_at_10_Pa": [14000.0, 13000.0, 12000.0], "log10_chance_per_collision_if_the_way_in_is_free": {"rev-vdW-DF2": [0.0, -0.2, -0.4], "r²SCAN+rVV10": [0.0, 0.0, 0.0], "optB88-vdW": [-0.5, -0.9, -1.3], "RPBE": [-15.7, -13.6, -12.1], "range": [15.7, 13.6, 12.1], "range_without_RPBE": [0.5, 0.9, 1.3]}}}, "in_rev-vdW-DF2": {"apart": {"H2O2*": "O to 1 Mo (×2)", "OH*": "O to 3 Mo"}, "along_the_path": {"before": {"eV_against_the_top_on_the_structures_mesh": 0.0, "parting_O1–O3_Å": 1.49, "bonded": "O to 1 Mo (×2)"}, "top": {"eV_against_the_top_on_the_structures_mesh": 0.0, "parting_O1–O3_Å": 1.49, "bonded": "O to 1 Mo (×2)"}, "after": {"eV_against_the_top_on_the_structures_mesh": -3.74, "parting_O1–O3_Å": 2.4, "bonded": "O to 3 Mo; O to 1 Mo"}}, "at_the_top": {"bonds_to_the_slab_Å": {"O1–Mo(s)": [2.42], "O3–Mo(s)": [2.29]}, "own_bonds_Å": {"O1–H2": 1.01, "O1–O3": 1.49, "O3–H4": 0.99}, "bader_charge_e": 0.02, "bader_charges_e": {"O1": -0.6, "H2": 0.62, "O3": -0.61, "H4": 0.61}, "work_function_eV": {"the_layer_alone": 6.69, "with_it": 6.67}, "wavenumbers_cm-1": "142 189 257 268 298 593 631 768 1238 1341 3070 3369", "to_the_nearest_spectators_Å": ["H2–O(l) 1.70", "H4–O(l) 2.05", "H4–C(l) 2.52"], "structure_Å": "O1 0.00 0.00 2.13; H2 0.80 0.01 2.75; O3 -0.35 1.45 2.13; H4 -1.23 1.41 2.58; Mo(s) 0.75 -0.63 -0.08; Mo(s) -0.19 1.90 -0.11; O(l) 2.50 0.11 2.77; O(l) -2.79 0.09 2.78; C(l) -3.29 2.59 1.74"}}, "notes": ["On the clean face's lowest proposed path DFT found no saddle, as it only falls towards the products, so there is no top to compare.", "In RPBE the reactant lies above the free molecule at this structure, so barriers and rates from that state mean little there."], "doubts": ["The barrier to getting through the layer from the gas has no estimate here, and may be what limits this step."], "notes_on_the_results": {"doubts": ["Another path has a saddle in rev-vdW-DF2, at +0.41 eV from this top."]}, "run_times": ["a search for a fragment's layers with the learned potential PET-MAD (104 atoms): 2,762 s on 16 vCPUs (AMD EPYC).", "anneals by molecular dynamics, and relaxations with a learned potential, and not DFT (92 atoms): 118 s on one shared H100.", "relaxations with a learned potential, and not DFT (92 atoms): 1 s on one shared H100.", "rev-vdW-DF2 relaxation of a slab in our DFT code, 4 runs (92 atoms): 68 to 89 s each on 16 vCPUs (AMD EPYC).", "rev-vdW-DF2 single point on a slab in our DFT code, with a search for lower electronic states, 3 runs (92 to 96 atoms): 21 to 562 s each on 16 vCPUs (AMD EPYC, Intel Xeon).", "a search for a fragment's poses with the learned potential PET-MAD (68 atoms): 184 s on 16 vCPUs (AMD EPYC).", "a search for a step's saddles with the learned potential PET-MAD, 2 runs (68 to 96 atoms): 1,195 to 2,555 s each on 16 vCPUs (AMD EPYC, Intel Xeon).", "a search for a fragment's poses among spectators with the learned potential PET-MAD (96 atoms): 452 s on 16 vCPUs (AMD EPYC).", "rev-vdW-DF2 search for a saddle and its ends in our DFT code, with the learned potential PET-MAD choosing the steps (96 atoms): 3,001 s on 16 vCPUs (AMD EPYC).", "r²SCAN+rVV10 single point on a slab in our DFT code, with a search for lower electronic states, 2 runs (92 to 96 atoms): 139 to 222 s each on 16 vCPUs (AMD EPYC, Intel Xeon).", "optB88-vdW single point on a slab in our DFT code, with a search for lower electronic states, 2 runs (92 to 96 atoms): 37 to 63 s each on 16 vCPUs (AMD EPYC).", "RPBE single point on a slab in our DFT code, with a search for lower electronic states, 2 runs (92 to 96 atoms): 37 to 49 s each on 16 vCPUs (AMD EPYC).", "rev-vdW-DF2 force constants of an adsorbate by finite differences in our DFT code (96 atoms): 364 s on 16 vCPUs (Intel Xeon)."]}